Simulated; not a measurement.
{"formula": "CaCoP2O7", "space_group": "P-1", "property": "lattice thermal conductivity", "of": {"temperature_K": 300}, "method": {"name": "the phonons' Boltzmann equation with three-phonon, four-phonon and isotope scattering but none by spins, and wave-like tunnelling between branches, on forces from r²SCAN+U", "program": "The DFT code, phono3py 4.13 and FourPhonon 1.3, with our own scripts for the force constants", "known_error": "In our test of r²SCAN near 300 K on 44 crystals that are bonded in three dimensions, it lay typically 13% above single crystals' measured values and 50% above polycrystals', and one in ten was off by a factor of 2. None of those was a metal or a magnet, or held hydrogen."}, "notes": ["Those differ slightly, which adds to the error of any difference between the runs, and can by itself fail a check.", "The crystal is taken as perfectly ordered, and any mixing of its elements on one kind of site, as in a solid solution, would usually lower the conductivity, and greatly if their masses differ widely.", "The conductivity is a mean over directions, for the perfect lattice as it is at 0 K, whether or not that survives to this temperature.", "The force constants were fitted to the forces in 70 randomly displaced supercells, with Born charges found by perturbation theory with PBEsol+U, on the crystal as relaxed in that, with a U of 3.32 eV on Co.", "The forces are those of the antiferromagnetic state that was calculated, at 0 K. Heat that the spins carry is left out, and so is their scattering of phonons. That scattering would lower the lattice's part, above all where the spins are disordered. In our test at 300 K, MnF₂, MnO and MnTe, and NiO and Fe₂O₃ with a U, came out at 0.7 to 1.4 times their measured conductivities, but Cr₂O₃ at 3.4 times.", "The strongest bonds set the cubic forces' share, which says little of a loosely held atom.", "The carriers' medians are weighted by the heat that each mode carries, and that of the free path needn't be the product of the other two. These medians follow whichever modes still carry the heat, so more scattering can raise them.", "Branches are counted from the lowest at each wavevector.", "The phonons' mesh has 343 wavevectors, and a listed mode's share of the heat is that of all its equivalent wavevectors together. The modes nearest Γ also stand for the longer waves that the mesh misses, so their shares, and those of the lowest frequencies, depend on the mesh.", "Tunnelling between branches is in the conductivity, and is left out of the shares of the heat and of the medians.", "The grains' walls are taken to scatter every phonon. The values by axis within one grain have the bulk crystal's tunnelling.", "An element's sites are numbered in the order in which the structure lists them.", "The heat capacity and the diffusivity too are the vibrations' alone.", "Wavevectors q are in the reciprocal axes of the conventional cell.", "The remaining notes are on the crystal's structure and ground state.", "In our tests on oxides, the gap in r²SCAN with a U missed measured ones by 0.5 eV on average, and was about as often too wide as too narrow.", "r²SCAN+U can choose the wrong magnetic order, or give one to a crystal that really has none."], "caution": "The crystal's structure or ground state is in some doubt; see the notes after the results.", "structure": {"cell": {"a": 6.563, "b": 6.543, "c": 6.462, "alpha": 96.83, "beta": 87.56, "gamma": 114.02}, "sites": [["Ca", "2i", 0.1918, 0.2366, 0.3696], ["Co", "2i", 0.2249, 0.6, 0.8506], ["P", "2i", 0.2544, 0.7333, 0.3585], ["P", "2i", 0.3251, 0.1382, 0.8729], ["O", "2i", 0.1325, 0.5525, 0.1779], ["O", "2i", 0.1382, 0.882, 0.4385], ["O", "2i", 0.1509, 0.8992, 0.8788], ["O", "2i", 0.2565, 0.2929, 0.7642], ["O", "2i", 0.3028, 0.6132, 0.5267], ["O", "2i", 0.4329, 0.2487, 0.0856], ["O", "2i", 0.482, 0.8992, 0.2699]], "relaxed_in": "r²SCAN+U (U = 2.3 eV on Co)", "starting_structure": "a calculated one from the Materials Project"}, "values": {"conductivity_W_per_m_K": 1.9, "conductivity_by_axis_W_per_m_K": {"a": 1.6, "b": 2.1, "c": 2.0}, "principal_conductivities_W_per_m_K": [1.5, 2.0, 2.2], "isotopically_pure_conductivity_W_per_m_K": 1.9, "conductivity_in_100_nm_grains_W_per_m_K": 1.7, "conductivity_by_axis_within_one_100_nm_grain_W_per_m_K": {"a": 1.5, "b": 1.9, "c": 1.8}, "frequency_below_which_heat_is_carried_in_100_nm_grains_cm-1": {"50%": 95, "90%": 321}, "percent_of_heat_by_the_lowest_three_branches_in_100_nm_grains": 50, "lattice_thermal_diffusivity_mm2_per_s": 0.8, "isochoric_heat_capacity_MJ_per_m3_K": 2.4, "heat_carriers": {"median_free_path_nm": 4.2, "median_speed_km_per_s": 2.8, "median_lifetime_ps": 1.5, "percent_of_heat_capacity_that_carries_half_the_heat": 1.4}, "frequency_below_which_heat_is_carried_cm-1": {"50%": 74, "90%": 302}, "percent_of_heat_by_frequency_cm-1": {"0 to 100": 57, "100 to 200": 23, "200 to 300": 10, "300 to 400": 3, "400 to 500": 1, "500 to 600": 3, "over 600": 3}, "percent_of_heat_by_branch": {"1": 23, "2": 19, "3": 14, "4": 3, "5": 4, "6": 3, "7 to 66": 34}, "modes_that_carry_the_most_heat": [{"branch": 1, "at": "q = (0, 0, 1/7)", "equivalent_wavevectors": 2, "frequency_cm-1": 25, "speed_km_per_s": 3.4, "lifetime_ps": 33, "percent_of_heat": 4.8}, {"branch": 3, "at": "q = (0, 1/7, 0)", "equivalent_wavevectors": 2, "frequency_cm-1": 57, "speed_km_per_s": 6.8, "lifetime_ps": 5.4, "percent_of_heat": 3.2}, {"branch": 1, "at": "q = (0, 1/7, 0)", "equivalent_wavevectors": 2, "frequency_cm-1": 26, "speed_km_per_s": 3.1, "lifetime_ps": 20, "percent_of_heat": 2.6}, {"branch": 3, "at": "q = (0, 0, 1/7)", "equivalent_wavevectors": 2, "frequency_cm-1": 50, "speed_km_per_s": 6.4, "lifetime_ps": 3.8, "percent_of_heat": 1.9}, {"branch": 3, "at": "q = (0, 1/7, −1/7)", "equivalent_wavevectors": 2, "frequency_cm-1": 67, "speed_km_per_s": 6.2, "lifetime_ps": 4.2, "percent_of_heat": 1.9}, {"branch": 2, "at": "q = (1/7, −1/7, 0)", "equivalent_wavevectors": 2, "frequency_cm-1": 37, "speed_km_per_s": 4.5, "lifetime_ps": 6.2, "percent_of_heat": 1.7}, {"branch": 2, "at": "q = (0, 0, 1/7)", "equivalent_wavevectors": 2, "frequency_cm-1": 31, "speed_km_per_s": 4.2, "lifetime_ps": 7.1, "percent_of_heat": 1.6}, {"branch": 1, "at": "q = (0, 1/7, −1/7)", "equivalent_wavevectors": 2, "frequency_cm-1": 37, "speed_km_per_s": 3.5, "lifetime_ps": 11, "percent_of_heat": 1.6}], "heat_capacity_weighted_anharmonic_linewidth_percent_of_frequency": 3.8, "cubic_forces_at_classical_thermal_displacements_percent_of_harmonic": 13, "four_phonon_percent_of_heat_carrying_phonons_scattering": 15, "tunnelling_percent_of_conductivity": 29}, "ground_state": {"method": "r²SCAN+U", "program": "dft", "energy_above_hull_meV_per_atom": 5, "magnetic_order": "antiferromagnetic"}, "notes_on_the_results": {"notes": ["The direction of the lowest principal value lies 21° from a.", "The conductivity would be 14% higher without four-phonon scattering, and unchanged in the relaxation-time approximation.", "Our own correction for the longest sound waves, which phono3py's mesh samples poorly, gives 10% of the conductivity.", "Tunnelling isn't calculated again for the mean values without four-phonon scattering, with one isotope of each element and in grains, but is held at 0.56 W/(m K).", "By the fitted force constants, the lowest optical mode at Γ is 77 cm⁻¹, with 57% of its kinetic energy on Ca and 35% on O (14% on O5); and the lowest mode of the waves that double the cell, at q = (1/2, 1/2, 0), is 49 cm⁻¹, with 41% of its kinetic energy on O (17% on O5), 26% on Ca, 18% on Co and 15% on P (11% on P1).", "A separate calculation of its harmonic spectrum, by frozen waves, found no imaginary mode at its own wavevectors.", "The remaining notes are on the crystal's structure and ground state.", "The crystal's relaxation moved far from the starting structure.", "The crystal lies 5 meV per atom above another structure of this formula, one built by analogy with a form of CaCuP₂O₇, in space group P2_1/c."]}, "run_times": {"this_property": ["Drawing of randomly displaced supercells: 9 s on 4 vCPUs (AMD EPYC).", "r²SCAN+U single point, 56 runs (spin-polarised): from 27 s (132 atoms, 1 k-point) to 17 min (220 atoms, 4 k-points) on 16 vCPUs (AMD EPYC), summing to 5.7 h.", "r²SCAN+U single point, with its SCF unconverged, 12 runs (spin-polarised): from 15 min (132 atoms, 4 k-points) to 2.8 h (220 atoms, 4 k-points) on 16 vCPUs (AMD EPYC), summing to 7.3 h.", "r²SCAN+U single point, 12 runs (spin-polarised): from 26 min (132 atoms, 4 k-points) to 3.3 h (220 atoms, 4 k-points) on 32 vCPUs, summing to 16 h.", "r²SCAN+U single point, 6 runs (spin-polarised): from 8.1 min (132 atoms, 1 k-point) to 31 min (132 atoms, 2 k-points) on 16 vCPUs (AMD EPYC), summing to 2.0 h.", "PBEsol+U single point, 3 runs (44 atoms, spin-polarised): from 13 s (24 k-points) to 49 s (96 k-points) on 16 vCPUs (AMD EPYC), summing to 83 s.", "PBEsol+U search for the lowest filling of the orbitals (44 atoms, 8 k-points, spin-polarised, light settings): 7.0 min on 4 vCPUs (AMD EPYC).", "PBEsol+U relaxation (44 atoms, 24 k-points, spin-polarised, 8 steps): 43 s on 16 vCPUs (AMD EPYC).", "PBEsol+U single point with band energies, 2 runs (44 atoms, 96 k-points, spin-polarised): 69 s (bands at 46 k-points) and 85 s (bands at 91 k-points) on 16 vCPUs (AMD EPYC).", "PBEsol+U DFPT permittivity and Born charges with their ground state (44 atoms, 18 k-points, spin-polarised): 12 min on 16 vCPUs (AMD EPYC).", "phono3py and FourPhonon, phonon Boltzmann transport with three-phonon scattering and randomly sampled four-phonon processes, after a fit of force constants to given forces (22 atoms, 343 three-phonon q-points): 22 min on 16 vCPUs (AMD EPYC).", "Together these used 775 vCPU-hours."]}}